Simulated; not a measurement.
{"formula": "KTlAl2Br8", "space_group": "R-3", "property": "refractive index and optical absorption", "method": {"name": "r²SCAN with spin–orbit coupling, by independent particles, with the shift that would give HSE06's gap without the coupling, and without excitons, local fields or phonons", "program": "dft", "known_error": "In our tests it missed 15 measured gaps of compounds of Tl, Pb or Bi by 0.4 eV on average, mostly too low, and eight refractive indices were 4% too high."}, "notes": ["Each transition is smeared by 0.1 eV, which limits how well an onset is placed.", "In our tests on five halides of Tl or Pb, HSE06's gap with the coupling was 0.4 to 1.0 eV narrower than the measured one.", "The remaining notes are on the crystal's structure and ground state.", "Without spin–orbit coupling, the gap in r²SCAN+rVV10 of a halide of Tl or Pb is typically about 10% too narrow.", "With spin–orbit coupling a gap in r²SCAN+rVV10 is usually too narrow, so it needn't be nearer the real one than the gap without."], "values": {"refractive_index_at_long_wavelengths": 1.79, "electronic_permittivity": 3.21, "refractive_index_at_589_nm": 1.83, "refractive_index_at_589_nm_by_polarisation": {"across c": 1.83, "along c": 1.84}, "birefringence_at_long_wavelengths": 0.012, "birefringence_at_589_nm": 0.013, "abbe_number": 30, "onset_of_direct_absorption_at_1_per_μm_eV": 4.93, "onset_above_band_gap_eV": 0.03, "onset_of_direct_absorption_at_10_per_μm_eV": 5.03, "direct_absorption_at_589_nm_per_μm": 0, "efficiency_of_an_ideal_solar_cell_0.5_μm_thick_by_direct_absorption_percent": 0.0}, "structure": {"cell": {"a": 6.962, "c": 28.433}, "sites": [["K", "3a", 0, 0, 0], ["Tl", "3b", 0, 0, 0.5], ["Al", "6c", 0, 0, 0.241], ["Br", "6c", 0, 0, 0.1604], ["Br", "18f", -0.0061, 0.3898, 0.9349]], "relaxed_in": "r²SCAN+rVV10", "starting_structure": "a calculated one from the Alexandria database"}, "ground_state": {"method": "r²SCAN+rVV10", "program": "dft", "energy_above_hull_meV_per_atom": 16, "magnetic_order": "none"}, "notes_on_the_results": {"notes": ["Every transition is moved up by 0.66 eV, which without the coupling would make the least direct gap 5.66 eV, as in HSE06. The coupling narrows r²SCAN's least direct gap by 0.72 eV, to 4.27 eV, which the shift makes 4.93 eV. It narrows r²SCAN's band gap by 0.74 eV, and the same change turns the 5.63 eV in HSE06 into 4.90 eV.", "Up to 12 eV, the mean ε₂, smoothed by 0.1 eV, has peaks of 1.6 at 5.7 eV, 3.5 at 7.0 eV, 5.1 at 9.1 eV and 4.1 at 10.6 eV.", "Without the coupling, by the same functional and shift, absorption would reach 1 per μm at 5.66 eV, which is 0.03 eV above its band gap of 5.63 eV; the index at 589 nm would be 1.82; the Abbe number would be 31.9; a film's efficiency would be 0.0%."]}, "run_times": {"this_property": ["r²SCAN single point, 2 runs (12 atoms): 6 s (25 k-points) and 26 s (108 k-points) on 4 vCPUs (Intel Xeon).", "r²SCAN single point with band energies (12 atoms, 25 k-points, bands at 51 k-points): 13 s on 16 vCPUs (Intel Xeon).", "r²SCAN single point with band energies, 2 runs (12 atoms, 25 k-points): 18 s (bands at 30 k-points) and 20 s (bands at 41 k-points) on 4 vCPUs (Intel Xeon).", "HSE06 single point with band energies (12 atoms, 16 k-points, bands at 4 k-points): 22 s on 16 vCPUs (Intel Xeon).", "r²SCAN+SOC single point with band energies (12 atoms, 25 k-points, with a search for the band edges over many further k-points): 13 s on 16 vCPUs (Intel Xeon).", "r²SCAN+SOC single point with independent-particle optics (12 atoms, 49 k-points, 1,323-point k-mesh for the optics, 222 bands): 7.4 min on 16 vCPUs (Intel Xeon).", "r²SCAN single point with independent-particle optics (12 atoms, 49 k-points, 1,323-point k-mesh for the optics, 111 bands): 75 s on 16 vCPUs (Intel Xeon).", "r²SCAN single point with independent-particle optics (12 atoms, 49 k-points, 111 bands, k·p interpolation between the k-points): 52 s on 4 vCPUs (Intel Xeon).", "Together these used 2.6 vCPU-hours."]}}